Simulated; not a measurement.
{"material": "amorphous Ca₀.₅Si₀.₅O₀.₉₁N₀.₃₉ on GaN", "family": "amorphous insulators on GaN and silicon carbide", "design": {"channel": "GaN", "host": "Si", "guest": "Ca", "share": 0.5, "nitrogen": 0.3}, "what": "band alignment of amorphous Ca₀.₅Si₀.₅O₀.₉₁N₀.₃₉ on GaN(0001)", "method": "The line-up is the mean of 10 stacks in r²SCAN, and the insulator's edges are the median of 6 vibrating cells in dielectric-dependent PBE0. All were quenched with the learned potential PET-MAD. The channel's edges are HSE06's, with spin–orbit coupling. The code is our DFT code, but for the channel's lattice and spin–orbit shift and the permittivity, which are VASP's. The interfaces are abrupt, with no interlayer. A stack has a gap if r²SCAN gives it over 0.3 eV at its one k-point. The others are averaged in, and the barriers are unsound if they are the majority. The optical permittivity is from r²SCAN in VASP.", "check_against_measurements": {"summary": "Barriers for holes were compared with 18 photoemission values from three groups, mostly of simple oxides on GaN. A change of insulator within one group's values was 0.63 eV off, against 1.03 eV for predicting no change, but among the metal oxides alone it was hardly better than predicting no change. Barriers for electrons failed the same check (1.6 eV off, no better than no change), and oxynitrides, the interface's own dipole and the other properties are unchecked.", "properties": {"barrier for holes": {"bar": "missed, with an error in a change of 0.63 eV, where 0.5 was allowed and predicting no change gives 1.03", "least_change_taken_as_resolved": "0.65 eV"}}, "failed": {"barrier for electrons": "an error in a change of 1.63 eV, against a bar of 0.50 and 1.60 for predicting no change"}}, "known_limit": "Against 12 measured cases on GaN and SiC, ten of this method's conduction edges were within about 0.8 eV, as often high as low. MgO's was about 3 eV too low, and that of an oxide of Al and Ti 1.5 eV too high. So a change in the barrier for electrons between insulators was no better than predicting none.", "caveats": ["By our own rule, a cell is partly crystallised if its cations' strongest Bragg peak is over half a perfect crystal's. Glassy ones have 0.15 to 0.4 of it, and some lie between.", "The hybrid's gaps of these glasses can miss those of real films by about 2 eV either way. Silica's is 9.9 eV against a measured 8.9 (Afanas'ev and Stesmans, 2000), and MgO's barriers on GaN are 2.3 eV for holes and 0.1 for electrons, against a measured 1.2 and 2.8 (Supardan and colleagues, 2019)."], "against_photoemission": "This very pair wasn't compared. In the check's SiO₂ on GaN, the barrier for holes is within 0.1 eV of the median of 2 series of measurements (whose values span 1.2 eV). Nitrogen moves the valence edge, and this design may miss by another amount.", "percent_of_stacks_with_a_gap": 80.0, "channel_gap_ev": 3.154, "values": {"electron_barrier_ev": 2.137, "hole_barrier_ev": 0.097, "insulator_gap_ev": 5.388, "density_g_cm3": 2.73, "optical_permittivity": 3.003}, "standard_errors_of_sampling": {"electron_barrier_ev": 0.225, "hole_barrier_ev": 0.244, "insulator_gap_ev": 0.091, "density_g_cm3": 0.037, "optical_permittivity": 0.032}, "partly_crystallised_but_counted_with_the_rest": {"stacks": "0 of 10", "cells_of_the_glass": "0 of 6"}, "definitions": "The barrier for holes is the channel's valence edge less the insulator's, and that for electrons is the insulator's conduction edge less the channel's. By our own rule, the glass's valence edge passes over one filled level for every 20 anions, which in oxides usually puts it 0.2 to 0.7 eV under the highest, and with nitrogen can put it further. Its conduction edge passes over up to as many empty levels that are spread over fewer than ten atoms.", "run_times": ["r²SCAN and HSE06 on the channel's crystal in our DFT code (4 atoms): 11 s on 16 vCPUs (Intel Xeon).", "melt, quench and vibrations of the glass with PET-MAD, 6 runs (120 atoms): 1,123 to 2,894 s each on 4 vCPUs (AMD EPYC, Intel Xeon).", "r²SCAN relaxation of the glass in our DFT code, 6 runs (120 atoms): 176 to 477 s each on 16 vCPUs (Intel Xeon).", "levels of the glass in our DFT code, once with HSE06 and twice with dielectric-dependent PBE0, 6 runs (120 atoms): 323 to 515 s each on 16 vCPUs (Intel Xeon).", "melt and quench of the insulator on the channel with PET-MAD, 10 runs (300 atoms): 971 to 1,404 s each on 16 vCPUs (AMD EPYC, Intel Xeon).", "r²SCAN relaxation of the stack in our DFT code, 10 runs (390 atoms): 422 to 1,479 s each on 16 vCPUs (Intel Xeon)."]}